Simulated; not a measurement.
{"formula": "Na4In3NpS8", "space_group": "R-3m", "property": "refractive index and optical absorption", "method": {"name": "r²SCAN by independent particles, moved to HSE06's gap, without excitons, local fields, phonons or spin–orbit coupling", "program": "dft"}, "notes": ["The remaining notes are on the crystal's structure and ground state.", "A partly filled 5f shell has several states in r²SCAN, and a calculation can end in one that is up to 0.1 eV per atom above the lowest, with another gap and another ranking of the magnetic orders.", "The ground state's moments on neptunium are the spins alone, without the orbital moments that spin–orbit coupling brings. The real moments on neptunium, and their order, may be quite different, or they may vanish.", "r²SCAN puts the filled 5f levels of neptunium too high and the empty ones too low, so the real gap may be much wider than r²SCAN's.", "r²SCAN can choose the wrong magnetic order, or give one to a crystal that really has none."], "caution": "Some of these results are doubtful; see the notes after them.", "structure": {"cell": {"a": 7.77, "c": 20.071}, "sites": [["Na", "3a", 0, 0, 0], ["Na", "9e", 0.5, 0, 0], ["In", "9d", 0.5, 0, 0.5], ["Np", "3b", 0, 0, 0.5], ["S", "6c", 0, 0, 0.238], ["S", "18h", 0.1598, 0.8402, 0.0902]], "relaxed_in": "r²SCAN", "starting_structure": "a calculated one from the Alexandria database"}, "values": {"refractive_index_at_589_nm": null, "onset_of_direct_absorption_at_1_per_μm_eV": null}, "ground_state": {"method": "r²SCAN", "program": "dft", "energy_above_hull_meV_per_atom": 35, "magnetic_order": "ferromagnetic", "kind_of_order_is_decided_in_this_method": false}, "notes_on_the_results": {"notes": ["The unshifted direct gap is under 0.15 eV. The dipoles grow as one over that gap, and a shift doesn't shrink them, so the absorption near the edge can be far too high. So none of the figures in these notes is given as a value.", "Optical spectrum by independent particles, in the DFT code with r²SCAN, without excitons, local fields, phonons or spin–orbit coupling. Every transition is moved up by 1.02 eV, which makes the least direct gap 1.16 eV, as in HSE06. The band gap in HSE06 is 1.09 eV, and without phonons nothing is absorbed between the two. The calculated cell is nearly 4 copies of a smaller one, whose bands it folds together, so the least direct gap here may be an indirect gap of that smaller cell.", "The transition across r²SCAN's least direct gap, at Γ in this cell's folded zone, is forbidden or nearly so: its Kane energy 2|p|²/m is under 0.01 eV. The first one at that point whose mean Kane energy is 1 eV or more lies 2.18 eV higher.", "Averaged over polarisations, absorption reaches 1 per μm (10⁴ cm⁻¹) at 1.48 eV, which is 0.39 eV above the band gap of 1.09 eV, and 10 per μm at 3.72 eV. At 589 nm (2.10 eV) it is 1.9 per μm. Direct absorption that is under 1 per μm, but can still matter in a thick piece, begins at the least direct gap of 1.16 eV.", "Some polarisation reaches 1 per μm at 1.46 eV, and at 2.29 eV all of them do, a spread of 0.83 eV. By axis, it is first reached at 1.46 eV across c and 2.29 eV along c.", "Up to 8 eV, the mean ε₂, smoothed by 0.1 eV, has peaks of 0.59 at 1.8 eV and 8.9 at 6.9 eV.", "With the ions held, the mean permittivity is 5.40 in the static limit, for a long-wave index of 2.32 and a birefringence of 0.102. At 589 nm the mean refractive index is 2.37 (2.38 across c and 2.35 along c), with a birefringence of 0.031. That photon's energy lies above the direct gap, so the index there is the real part of a complex one, and can change fast with the wavelength. The mean index rises by 0.0429 from 656 to 486 nm, for an Abbe number of 31.9, which doesn't count, since the crystal absorbs at or near those wavelengths.", "Sunlight (AM1.5G) offers 44.5 mA/cm² above the band gap of 1.09 eV, of which a film 500 nm thick on a mirror, with no reflection at its front, absorbs 26.2 by direct transitions. With only the radiative loss of a perfect absorber with that gap, the film's efficiency would be 18.8%.", "The shift exceeds the gap that it corrects, so the strength of the absorption near the edge is uncertain. In a magnet one shift for all transitions is crude, and those within an ion's own shell, which colour many such crystals, are missing. With Np, spin–orbit coupling could lower the edge by anything from almost nothing to about 1.2 eV, and no value from this spectrum is corrected for that. If p, d or f levels of Np form a band edge, spin–orbit coupling mixes them, which can brighten a weak or forbidden transition, though not one that parity forbids, and can shrink the spread between polarisations. r²SCAN misplaces the f levels of Np, so the transitions from or to them are unreliable.", "The remaining notes are on the crystal's structure and ground state.", "The magnetic order is undecided, since the lowest states are too close to rank with confidence. The spins lie 7.8 Å or more apart and hardly couple, so they would be paramagnetic at all but the lowest temperatures."], "on_the_method": {"known_error": "Our tests don't cover a spectrum that fails its checks."}}, "run_times": {"this_property": ["HSE06 single point with band energies, 2 runs (16 atoms, 25 k-points, bands at 3 k-points, spin-polarised): 2.0 to 3.2 min each on 16 vCPUs (Intel Xeon).", "PBEsol+U single point, 2 runs (16 atoms, 2×2×2 k-mesh, spin-polarised): 19 to 25 s each on 4 vCPUs (Intel Xeon).", "PBEsol+U search for the lowest filling of the orbitals (16 atoms, 2×2×2 k-mesh, spin-polarised, light settings): 94 s on 4 vCPUs (Intel Xeon).", "r²SCAN single point with independent-particle optics, 2 runs (16 atoms, 784 k-points, spin-polarised): 2.3 min (1 k-point for the optics, 32 empty bands) and 18 min (78 empty bands, k·p interpolation between the k-points) on 16 vCPUs (Intel Xeon).", "Together these used 6.9 vCPU-hours."]}}